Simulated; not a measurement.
{"material": "amorphous SiO₂/largely crystalline HfO₂ with an oxide layer of 50% B and 50% Bi", "family": "dipole layers between amorphous silica and largely crystalline hafnia", "design": {"dopant": "Bi", "codopant": "B", "share": 50}, "added_cations_1e14_per_cm2": {"B": 3.63, "Bi": 3.63}, "method": "Learned potentials made this structure. NEP89 quenched the two films, and PET-MAD relaxed them, and then, with every mass set to 25 u, melted the middle of the stack at 5000 K, held it at 3200 K for 4.5 ps, cooled it to 1400 K in 9 ps and then to 100 K, and relaxed it. r²SCAN at 500 eV (PAW, Γ point, dipole correction) then relaxed it for up to 12 steps, towards 0.12 eV/Å. Atoms tagged 0 stayed where the potentials put them, and those tagged 2 moved as one body. The undoped stacks' and crystalline oxides' values were calculated beforehand in the DFT code, with the same PAW files. A threshold shift is the vacuum step of a blank, which is the same stack with a layer of HfO₂, less this stack's.", "check_against_measurements": "This method missed its check: for six elements, differences between mean shifts were 0.32 V off, where 0.25 was allowed and predicting no change gives 0.44. That supports a large change's direction, and not its size. The other quantities are unchecked. No measured shift was compared for B. No measured shift was compared for Bi.", "limits": "There is no silicon channel, gate metal or fixed charge, and the layer was put at the interface by hand. The potentials have no explicit long-range electrostatics. PET-MAD's energies favour large dipoles more than r²SCAN's do, so it probably exaggerates differences between layers. The slab's free faces can set its gap. The melt's height is fixed by an assumed volume for each oxide, which the added thickness mostly repeats.", "note": "This is one small glass. Its step scatters from glass to glass by 0.6 to 1.2 V, depending on the layer, so only the mean of many is a prediction. A state's shares are as the DFT code divides it among the atoms, and another division would give other shares.", "zero_of_the_shifts": "The blank only adds HfO₂ to HfO₂, which should shift nothing, yet its vacuum step lies 0.26 ± 0.05 V from that of the stack with no layer, for an unknown cause. So the zero of these shifts is unsure by about that much, and those from the blank were mostly more negative than the measured ones.", "threshold_shift_of_all_cells_V": {"mean": -0.601, "standard_error": 0.066, "cells": 128, "mean_from_the_stack_with_no_layer": -0.336}, "r2SCAN": {"vacuum_step_hafnia_less_silica_eV": -0.543, "slab_gap_eV": 3.278, "highest_filled_state_shares": {"O": 0.96, "Si": 0.0, "Hf": 0.04, "B": 0.0, "Bi": 0.0}, "lowest_empty_state_shares": {"O": 0.41, "Si": 0.01, "Hf": 0.19, "B": 0.01, "Bi": 0.38}, "threshold_shift_V": -0.839, "largest_force_left_eV_per_angstrom": 0.085, "dopants": {"B": {"effective_coordination_number": 2.97, "oxygen_bond_angstrom": 1.369, "share_of_its_oxygens_on_Si": 0.0, "share_of_its_oxygens_on_Hf": 0.92}, "Bi": {"effective_coordination_number": 3.97, "oxygen_bond_angstrom": 2.206, "share_of_its_oxygens_on_Si": 0.07, "share_of_its_oxygens_on_Hf": 0.86}}, "Si_O_Si_bridges": 45, "oxygens_on_one_Si": 5, "O_O_bonds": 0}, "structure_from_the_learned_potentials": {"cell_angstrom": [10.5, 10.5, 29.0], "elements": "O O O O O O O O Si O Si O O O Si O Si O O Si O Si O O Si Si Si O O O Si O O O Si O Si O O O Si O O O O O O O O Si Si Si Si O Si O O O O Si O O Si O Si O Si O O O Si Si Hf O O Hf Hf O O O O Hf O O O O O Hf O Hf O O O O Hf O O Hf O Hf O Hf O O O O O O Hf O O O O Hf Hf Hf O Hf O O Hf O O O Hf O Hf O O O Hf Hf O O Hf O Hf O O O Hf O Hf O O O O O B O O Bi B O O B Bi O Bi O O Bi O B", "tags": "00101010110110110010100000011110010101010110100010100010111100111010101121212222121221211112112121121212221122221211212211212212212211211112121111111111111111111111", "positions_angstrom": [[5.346, 7.885, 5.46], [6.791, 5.822, 5.86], [7.852, 9.67, 10.236], [0.037, 2.566, 6.676], [6.637, 6.04, 12.166], [3.437, 4.273, 8.094], [8.993, 5.553, 12.217], [1.665, 0.792, 5.707], [5.463, 7.255, 11.545], [7.385, 1.7, 10.222], [1.586, 2.216, 6.47], [7.277, 4.799, 9.913], [1.481, 9.92, 9.668], [2.336, 8.826, 7.206], [8.148, 0.545, 9.377], [1.766, 3.395, 9.939], [7.77, 0.373, 6.308], [4.191, 5.452, 5.836], [7.443, 3.247, 12.235], [1.474, 7.513, 7.682], [5.427, 1.56, 12.013], [8.383, 5.905, 6.13], [7.542, 0.557, 7.904], [5.347, 9.317, 7.656], [9.937, 8.491, 5.92], [5.214, 8.133, 8.771], [2.143, 9.734, 5.845], [0.352, 3.741, 12.022], [5.204, 4.059, 11.314], [6.091, 7.637, 10.082], [0.352, 0.17, 10.519], [5.153, 6.782, 7.855], [8.458, 3.424, 7.995], [3.029, 2.792, 12.106], [2.932, 2.97, 8.909], [5.573, 8.387, 12.654], [5.375, 6.476, 6.258], [8.252, 8.165, 12.508], [8.534, 5.994, 7.755], [3.907, 8.674, 9.566], [9.028, 3.075, 6.497], [7.799, 0.43, 12.521], [9.834, 4.966, 9.824], [8.937, 9.77, 6.009], [0.892, 6.268, 11.69], [9.098, 7.178, 5.383], [3.725, 9.862, 5.404], [1.899, 6.135, 6.903], [9.757, 0.765, 9.454], [8.52, 4.809, 8.865], [8.076, 6.625, 12.974], [2.922, 4.879, 6.664], [5.168, 9.394, 6.027], [10.449, 7.977, 7.374], [8.445, 9.587, 11.758], [0.84, 8.941, 5.14], [4.105, 6.443, 11.583], [1.011, 1.312, 11.428], [10.044, 9.765, 11.621], [1.536, 2.819, 11.448], [6.382, 10.398, 5.594], [2.355, 1.893, 7.856], [2.378, 8.613, 10.087], [4.12, 2.269, 9.767], [7.04, 1.694, 11.802], [8.192, 1.866, 5.8], [4.421, 2.644, 11.316], [2.261, 3.598, 5.872], [1.723, 7.354, 9.256], [8.988, 4.465, 5.645], [10.33, 5.145, 11.376], [6.745, 4.484, 11.392], [3.899, 2.479, 23.434], [1.513, 7.503, 20.033], [2.61, 4.232, 23.804], [5.606, 7.698, 17.619], [1.233, 4.231, 22.334], [0.111, 9.481, 22.038], [7.891, 5.974, 21.844], [7.885, 9.476, 21.843], [7.584, 8.325, 16.701], [3.895, 9.479, 23.435], [9.597, 6.444, 18.593], [5.364, 5.98, 22.036], [5.049, 7.729, 23.855], [7.119, 7.632, 20.195], [2.637, 9.479, 21.852], [7.957, 5.827, 19.706], [6.653, 0.97, 20.129], [2.585, 2.368, 19.757], [4.166, 1.97, 17.018], [7.855, 7.728, 23.796], [1.642, 5.726, 18.066], [2.784, 8.096, 14.217], [1.232, 7.732, 22.336], [1.895, 2.903, 14.473], [2.604, 0.729, 23.806], [2.508, 6.789, 12.721], [6.262, 9.279, 18.898], [3.901, 5.979, 23.432], [4.43, 9.558, 17.358], [6.484, 4.231, 22.329], [9.104, 1.661, 18.378], [10.296, 7.732, 23.859], [5.051, 4.23, 23.857], [2.607, 7.732, 23.808], [1.432, 4.236, 20.214], [0.27, 1.247, 15.923], [9.144, 9.479, 23.427], [2.641, 5.983, 21.851], [0.113, 2.482, 22.038], [5.36, 9.482, 22.039], [3.767, 3.993, 19.157], [9.146, 2.48, 23.428], [5.493, 0.692, 18.356], [2.198, 2.06, 16.246], [5.047, 0.731, 23.859], [7.646, 2.63, 19.682], [7.854, 0.732, 23.792], [10.294, 0.73, 23.856], [8.668, 6.391, 16.469], [2.542, 5.179, 13.943], [7.857, 4.233, 23.805], [4.373, 6.681, 18.793], [6.477, 0.731, 22.327], [7.888, 2.488, 21.844], [0.818, 7.59, 18.141], [0.116, 5.982, 22.043], [10.298, 4.229, 23.858], [3.942, 1.032, 19.521], [1.23, 0.731, 22.334], [9.145, 5.978, 23.43], [0.31, 9.621, 17.747], [5.152, 7.433, 15.743], [6.48, 7.731, 22.326], [9.503, 4.512, 16.728], [2.85, 5.851, 19.739], [8.835, 10.06, 15.58], [7.061, 6.092, 17.84], [2.639, 2.477, 21.852], [0.18, 4.344, 18.355], [5.361, 2.482, 22.039], [10.071, 0.129, 19.19], [2.563, 10.478, 16.199], [8.057, 6.399, 14.538], [6.998, 0.191, 16.767], [10.325, 7.454, 16.26], [6.646, 4.325, 20.177], [2.47, 4.128, 14.757], [6.488, 2.542, 18.046], [8.625, 9.33, 19.4], [4.615, 8.999, 14.463], [7.373, 8.857, 19.584], [2.428, 8.328, 17.159], [1.382, 2.686, 18.024], [7.773, 9.625, 16.369], [4.845, 3.984, 17.319], [9.162, 4.1, 19.654], [0.532, 9.508, 15.48], [2.327, 8.526, 11.659], [2.933, 4.093, 16.092], [8.729, 1.752, 16.179], [1.099, 0.898, 20.189], [3.122, 9.466, 16.973]]}, "structure_after_r2SCAN": {"cell_angstrom": [10.5, 10.5, 29.0], "elements": "O O O O O O O O Si O Si O O O Si O Si O O Si O Si O O Si Si Si O O O Si O O O Si O Si O O O Si O O O O O O O O Si Si Si Si O Si O O O O Si O O Si O Si O Si O O O Si Si Hf O O Hf Hf O O O O Hf O O O O O Hf O Hf O O O O Hf O O Hf O Hf O Hf O O O O O O Hf O O O O Hf Hf Hf O Hf O O Hf O O O Hf O Hf O O O Hf Hf O O Hf O Hf O O O Hf O Hf O O O O O B O O Bi B O O B Bi O Bi O O Bi O B", "tags": "00101010110110110010100000011110010101010110100010100010111100111010101121212222121221211112112121121212221122221211212211212212212211211112121111111111111111111111", "positions_angstrom": [[5.346, 7.885, 5.46], [6.791, 5.822, 5.86], [7.843, 9.7, 10.2], [0.037, 2.566, 6.676], [6.576, 6.078, 12.147], [3.437, 4.273, 8.094], [8.908, 5.559, 12.268], [1.665, 0.792, 5.707], [5.4, 7.299, 11.554], [7.327, 1.732, 10.201], [1.586, 2.216, 6.47], [7.26, 4.815, 9.896], [1.455, 10.021, 9.608], [2.336, 8.826, 7.206], [8.13, 0.591, 9.377], [1.758, 3.409, 9.922], [7.77, 0.373, 6.308], [4.191, 5.452, 5.836], [7.425, 3.281, 12.22], [1.474, 7.513, 7.682], [5.41, 1.598, 12.026], [8.383, 5.905, 6.13], [7.542, 0.557, 7.904], [5.347, 9.317, 7.656], [9.937, 8.491, 5.92], [5.214, 8.133, 8.771], [2.143, 9.734, 5.845], [0.377, 3.864, 12.015], [5.183, 4.097, 11.304], [6.065, 7.67, 10.099], [0.338, 0.241, 10.512], [5.153, 6.782, 7.855], [8.458, 3.424, 7.995], [3.013, 2.822, 12.097], [2.932, 2.97, 8.909], [5.527, 8.408, 12.687], [5.375, 6.476, 6.258], [8.225, 8.199, 12.447], [8.534, 5.994, 7.755], [3.898, 8.717, 9.519], [9.028, 3.075, 6.497], [7.794, 0.463, 12.479], [9.803, 5.004, 9.851], [8.937, 9.77, 6.009], [0.73, 6.456, 11.708], [9.098, 7.178, 5.383], [3.725, 9.862, 5.404], [1.899, 6.135, 6.903], [9.728, 0.85, 9.467], [8.52, 4.809, 8.865], [7.993, 6.686, 12.962], [2.922, 4.879, 6.664], [5.168, 9.394, 6.027], [10.449, 7.977, 7.374], [8.438, 9.62, 11.716], [0.84, 8.941, 5.14], [4.02, 6.532, 11.553], [0.958, 1.386, 11.448], [10.037, 9.796, 11.583], [1.518, 2.888, 11.45], [6.382, 10.398, 5.594], [2.355, 1.893, 7.856], [2.369, 8.721, 10.024], [4.116, 2.279, 9.772], [7.019, 1.729, 11.788], [8.192, 1.866, 5.8], [4.407, 2.677, 11.318], [2.261, 3.598, 5.872], [1.712, 7.414, 9.261], [8.988, 4.465, 5.645], [10.267, 5.242, 11.406], [6.725, 4.522, 11.38], [3.662, 2.946, 23.41], [1.286, 7.956, 19.993], [2.373, 4.7, 23.78], [5.41, 8.108, 17.643], [0.996, 4.698, 22.31], [-0.126, 9.949, 22.014], [7.654, 6.442, 21.82], [7.648, 9.943, 21.819], [7.346, 8.746, 16.624], [3.659, 9.946, 23.411], [9.404, 6.866, 18.563], [5.127, 6.447, 22.012], [4.813, 8.196, 23.831], [6.893, 8.075, 20.154], [2.4, 9.947, 21.828], [7.756, 6.265, 19.703], [6.402, 1.435, 20.095], [2.354, 2.811, 19.742], [4.001, 2.389, 16.948], [7.618, 8.195, 23.772], [1.456, 6.173, 18.029], [2.644, 8.254, 14.163], [0.996, 8.199, 22.312], [1.852, 3.113, 14.41], [2.368, 1.197, 23.782], [2.406, 6.97, 12.657], [6.071, 9.739, 18.866], [3.664, 6.446, 23.408], [4.238, 9.954, 17.298], [6.248, 4.698, 22.305], [8.884, 2.058, 18.365], [10.059, 8.199, 23.835], [4.815, 4.697, 23.833], [2.37, 8.2, 23.784], [1.203, 4.702, 20.186], [0.062, 1.666, 15.925], [8.907, 9.946, 23.403], [2.404, 6.45, 21.827], [-0.123, 2.949, 22.014], [5.123, 9.949, 22.015], [3.542, 4.435, 19.12], [8.909, 2.948, 23.404], [5.28, 1.127, 18.307], [2.015, 2.422, 16.256], [4.81, 1.198, 23.835], [7.416, 3.082, 19.657], [7.617, 1.199, 23.768], [10.057, 1.198, 23.832], [8.462, 6.786, 16.47], [2.541, 5.338, 13.793], [7.62, 4.7, 23.781], [4.168, 7.126, 18.817], [6.24, 1.198, 22.303], [7.651, 2.956, 21.82], [0.616, 8.02, 18.106], [-0.12, 6.45, 22.019], [10.062, 4.696, 23.834], [3.68, 1.471, 19.416], [0.994, 1.198, 22.31], [8.909, 6.446, 23.406], [0.127, 10.074, 17.739], [4.941, 7.696, 15.796], [6.243, 8.198, 22.302], [9.308, 4.92, 16.714], [2.633, 6.299, 19.725], [8.638, 10.496, 15.577], [6.871, 6.508, 17.834], [2.402, 2.944, 21.828], [-0.011, 4.789, 18.343], [5.124, 2.949, 22.014], [9.867, 0.547, 19.187], [2.377, 10.872, 16.135], [7.891, 6.562, 14.533], [6.778, 0.626, 16.718], [10.084, 7.902, 16.232], [6.431, 4.78, 20.155], [2.375, 4.365, 14.681], [6.283, 2.998, 18.003], [8.429, 9.748, 19.373], [4.461, 9.16, 14.401], [7.169, 9.297, 19.557], [2.215, 8.736, 17.083], [1.172, 3.123, 18.01], [7.551, 10.053, 16.328], [4.618, 4.419, 17.281], [8.942, 4.531, 19.617], [0.306, 9.939, 15.466], [2.331, 8.701, 11.597], [2.688, 4.466, 16.053], [8.517, 2.188, 16.18], [0.869, 1.373, 20.177], [2.934, 9.86, 16.902]]}, "run_times": ["melt and quench of 2 cells with the learned potential PET-MAD, 64 runs (164 atoms): 2,165 to 8,249 s each on 4 vCPUs (AMD EPYC, Intel Xeon).", "r²SCAN relaxation, 128 runs (164 atoms): 113 to 926 s each on 16 vCPUs (AMD EPYC, Intel Xeon).", "HSE06 single point, 4 runs (164 atoms): 850 to 1,168 s each on 16 vCPUs (Intel Xeon)."]}